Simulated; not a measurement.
{"fragment": "CH3O", "formula": "CH3O", "covered_by": "PhMe*, 2 in the cell, or 1.1 a nm²", "abbreviations": {"PhMe": "toluene, C7H8"}, "face": "Mo(110)", "about": "Part of a network of reactions for the thermal atomic layer deposition of Mo on itself. The slab was cut from the crystal at rev-vdW-DF2's lattice (a = 3.149 Å), and is 6.7 Å thick, with its lowest 50% of atoms held. In rev-vdW-DF2's tests of this slab with Cl, CO and an adatom, a finer k-mesh than the energies' moved an energy of adsorption by up to 0.03 eV (1.5%), a wider cell (where the site was the same) by 0.02 eV (0.8%), and more held layers by 0.02 eV (0.9%), where the percentages are of those energies' mean size. ", "method": "Plane-wave PAW DFT in our DFT code. rev-vdW-DF2 made the structures and vibrations, from starts that learned potentials proposed, and r²SCAN+rVV10, optB88-vdW and RPBE are single points on those structures. optB88-vdW is close kin to rev-vdW-DF2, so their agreement shows little. RPBE has no dispersion, so it binds large fragments too weakly, to the slab and to each other. A star marks what is adsorbed. Energies are electronic, with no zero-point energy unless they say so. PET-MAD ran with D3 dispersion. The slab is Mo100, with its lowest 50 atoms held, in a cell of 1.75 nm² by 25 Å, with a dipole correction. Its k-mesh is 2×2 shifted for structures and 3×3 for energies, which are extrapolated from a Gaussian smearing of 0.2 eV. Each energy had a search for lower electronic states. rev-vdW-DF2's also tested for a magnet, and the other methods have spin only where it found one. In a bond or a structure the slab's atoms are marked (s) and the layer's (l), and z is from the slab's highest atom under the layer alone. Atoms count as bonded within 1.22 times the sum of their covalent radii plus 0.1 Å, and hollows of different stacking aren't told apart. Wavenumbers are with the slab held still, so by the reduced mass the stretch of a bond to one of its atoms is too low, by up to about half where that atom is much the lighter. The layer is held still too, so the stretch of a heavy atom's bond to one of its light atoms can be several times too low. The layer's copies are spectators, and whatever the equation names is added to them. Every structure has that same count, which stay whole on the slab but are arranged anew, and its energy is taken against the layer alone, as its own search arranged it, which needn't be the lowest way. What is added can squeeze the spectators into the rest of a small cell, which can cost more than on a wide face at this coverage. Only a metal atom that is added, bare or in a complex, may bond to spectators, and not if one of its ligands is their like. Any other bond to one counts as another species, and so as another step. Whether such a layer would form, or last at a process's temperature, isn't tested here.", "the_layer_alone_in_rev-vdW-DF2": {"copies_by_their_bonds": {"C to 1 Mo (×3); C to 2 Mo (×2); C to 3 Mo": 2}}, "known_errors": ["Against 9 binding energies of H, O and small molecules on Ru, Rh and Ir, derived from measurements, the mean absolute error was 0.33 eV (29% of the mean size) in rev-vdW-DF2, 0.49 (43%) in r²SCAN+rVV10, 0.33 (29%) in optB88-vdW and 0.29 (25%) in RPBE. In rev-vdW-DF2, all of them were too strong. RPBE's error is mostly that of NH₃ and two alkanes, which it binds too weakly or not at all. In rev-vdW-DF2, 7 differences between them of over 0.2 eV (0.61 on average) were 25% off, and 100% had the right sign. So rev-vdW-DF2 missed our pass mark (0.2 eV and 25%, with differences under 50% off and 85% right in sign). Trends between faces are barely tested. No measured case had a halogen, a precursor or a large ligand, or was on Mo or a compound.", "That check is of clean faces. Among spectators only two values were checked, water's binding among O on Ru and CO's barrier to burning among O on Rh (with 0.44 of a layer, against the measured 0.5), and the mean absolute error was 0.18 eV (20% of the mean size) in rev-vdW-DF2, 0.33 (37%) in r²SCAN+rVV10, 0.18 (21%) in optB88-vdW and 0.27 (30%) in RPBE. These are too few for a pass.", "A lower arrangement may exist. A fragment that is no step's reactant has seldom had such a start.", "Of 161 random states and tops on covered faces, a search twice as long from another seed found one lower by over 0.1 eV for 29 (18%), by 1.12 eV at most, and only a higher one for 25. It found one for 1 of the 2 that had none.", "In 14 random cases with no spin in the narrower cells, VASP's r²SCAN+rVV10 gave the saddles' heights over their two ends within 0.008 eV of this program's on average (1.0% of their mean size), and 0.04 eV at worst."], "search": "The learned potential PET-MAD relaxed 73 starts, and then 32 changes to the lowest. Some were set aside, as it broke up (2 starts); a spectator broke up (2 starts); it bonded to a spectator (2 starts). Another learned potential relaxed the lowest again. DFT relaxed 4 of the proposed structures.", "reaction": "CH4(g) + H2O(g) → CH3O* + 1.5 H2(g)", "its_energy_eV": {"covered": {"rev-vdW-DF2": -0.47, "r²SCAN+rVV10": -0.5, "optB88-vdW": -0.57, "RPBE": 0.41, "range": "0.98 eV, 201% of their mean size (0.10 eV without RPBE)", "signs": "differ, but only by RPBE's"}, "clean": {"rev-vdW-DF2": -0.54, "r²SCAN+rVV10": -0.57, "optB88-vdW": -0.63, "RPBE": 0.31}}, "rise_from_the_clean_face_eV": {"rev-vdW-DF2": 0.06, "r²SCAN+rVV10": 0.07, "optB88-vdW": 0.06, "RPBE": 0.1, "range": "0.04 eV, of values near zero (0.01 eV without RPBE)", "signs": "agree"}, "in_rev-vdW-DF2": {"bonded": "O to 3 Mo", "bonded_on_the_clean_face": "O to 3 Mo", "bonds_to_the_slab_Å": {"O5–Mo(s)": [2.14, 2.21, 2.22]}, "own_bonds_Å": {"C1–H2": 1.1, "C1–H3": 1.1, "C1–H4": 1.1, "C1–O5": 1.44}, "bader_charge_e": -0.64, "bader_charges_e": {"C1": 0.46, "H2": 0.02, "H3": 0.03, "H4": 0.02, "O5": -1.16}, "work_function_eV": {"the_layer_alone": 3.99, "with_it": 3.78}, "wavenumbers_cm-1": "105 116 147 287 302 338 976 1126 1131 1401 1425 1429 2913 2991 3000", "to_the_nearest_spectators_Å": ["H2–H(l) 2.57", "H4–H(l) 3.59"], "structure_Å": "C1 0.00 0.00 2.74; H2 0.94 0.47 3.09; H3 -0.86 0.56 3.14; H4 -0.04 -1.05 3.08; O5 -0.05 0.03 1.31; Mo(s) 1.24 -0.89 -0.13; Mo(s) 0.24 1.74 -0.09; Mo(s) -1.56 -0.80 -0.08; H(l) 3.10 -0.82 2.62; H(l) -0.90 -4.48 2.44"}, "notes": ["Some of the clean face's values are from a cell of another width."], "run_times": ["a search for a fragment's layers with the learned potential PET-MAD (175 atoms): 1,630 s on 16 vCPUs (AMD EPYC).", "anneals by molecular dynamics, and relaxations with a learned potential, and not DFT (130 atoms): 56 s on one shared H100.", "relaxations with a learned potential, and not DFT, 2 runs (130 to 135 atoms): 1 to 2 s each on one shared H100.", "rev-vdW-DF2 relaxation of a slab in our DFT code, 8 runs (130 to 135 atoms): 266 to 447 s each on 16 vCPUs (AMD EPYC, Intel Xeon).", "rev-vdW-DF2 single point on a slab in our DFT code, with a search for lower electronic states, 3 runs (130 to 135 atoms): 67 to 1,693 s each on 16 vCPUs (AMD EPYC, Intel Xeon).", "a search for a fragment's poses with the learned potential PET-MAD (105 atoms): 415 s on 16 vCPUs (Intel Xeon).", "a search for a fragment's poses among spectators with the learned potential PET-MAD (135 atoms): 756 s on 16 vCPUs (AMD EPYC).", "r²SCAN+rVV10 single point on a slab in our DFT code, with a search for lower electronic states, 2 runs (130 to 135 atoms): 367 to 1,037 s each on 16 vCPUs (AMD EPYC, Intel Xeon).", "optB88-vdW single point on a slab in our DFT code, with a search for lower electronic states, 2 runs (130 to 135 atoms): 108 to 319 s each on 16 vCPUs (AMD EPYC, Intel Xeon).", "RPBE single point on a slab in our DFT code, with a search for lower electronic states, 2 runs (130 to 135 atoms): 115 to 120 s each on 16 vCPUs (Intel Xeon).", "rev-vdW-DF2 force constants of an adsorbate by finite differences in our DFT code (135 atoms): 5,314 s on 16 vCPUs (Intel Xeon)."]}